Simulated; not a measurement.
{"formula": "BaMn2Sb2", "space_group": "I4/mmm", "property": "relaxed structure and ground state", "method": {"name": "PBE", "program": "dft", "in_general": "The crystal is relaxed with density functional theory in a plane-wave PAW code, using PBE, a GGA functional, with spin. DFT starts from a learned potential's guess (PET-MAD or PET-OMat) where that lies near the starting structure, and from the starting structure too where the guess goes far. A few collinear magnetic orders are tried wherever a moment survives, and the relaxation keeps the starting symmetry unless such an order lowers it. All this is at 0 K, for perfectly ordered crystals, without zero-point energy, spin–orbit coupling, a Hubbard U or long-range dispersion forces."}, "structure": {"cell": {"a": 4.381, "c": 14.12}, "sites": [["Ba", "2a", 0, 0, 0], ["Mn", "4d", 0, 0.5, 0.25], ["Sb", "4e", 0, 0, 0.3628]], "relaxed_in": "PBE", "starting_structure": "a calculated one from the Materials Project", "before_relaxation": {"space_group": "I4/mmm", "cell": {"a": 4.53, "c": 12.944}, "sites": [["Ba", "2a", 0, 0, 0], ["Mn", "4d", 0, 0.5, 0.25], ["Sb", "4e", 0, 0, 0.3638]]}}, "values": {"volume_Å3_per_atom": 27.1, "density_g_per_cm3": 6.01, "formation_energy_eV_per_atom": -0.405, "band_gap_eV": 0.16, "least_direct_gap_eV": 0.36, "magnetic_order": "antiferromagnetic", "net_spin_moment_μB_per_formula_unit": 0.0, "largest_atomic_spin_moment_μB": 3.7}, "notes_on_the_results": {"notes": ["Relaxed BaMn₂Sb₂: space group I4/mmm, 5 atoms in the primitive cell, 27.10 Å³ per atom, 6.01 g/cm³", "Neighbours: Ba has 8 Sb at 3.65 Å. Mn has 4 Sb at 2.71 Å and 4 Mn at 3.10 Å. Sb has 4 Mn at 2.71 Å and 4 Ba at 3.65 Å. The shortest Sb–Sb distance is 3.87 Å.", "Formation energy: −0.405 eV per atom, from bcc Ba (space group Im-3m), α-Mn (space group I-43m, taken as ferrimagnetic, unlike the real metal) and rhombohedral Sb (space group R-3m).", "Magnetism: antiferromagnetic, with no net moment. Spins are opposed in all of the Mn–Mn pairs at 3.10 Å and in none at 4.38 Å. The spins form alternating (101) layers, 2.1 Å apart. The moments within atomic spheres, whose radii are about 0.4 of each atom's shortest bond and so grow with it, are Mn ±3.70 μB.", "This is the lowest state found from 18 collinear starts. On one structure close to the final one, rougher runs with fewer k-points give the states these energies in meV per Mn, by the share of Mn–Mn pairs that are opposed: this order (all at 3.10 Å and all at 7.06 Å), −311; all at 3.10 Å and none at 7.06 Å, −290; half at 3.10 Å and none at 7.06 Å, −198; half at 3.10 Å and half at 7.06 Å, −155; parallel, 0. With each relaxed and with the full k-points, this state lies 285 meV per Mn below parallel spins. The list leaves out further states, from −2.2 up.", "Band gap (PBE): 0.16 eV, indirect, from a point near k = (0.05, 0.05, 0) to a point near k = (0, 0, 0.54). At their nearest, the two edges' k-points lie 0.26 Å⁻¹ apart. The least direct gap is 0.36 eV, at a point near k = (0, 0, 0.54). Here k is in the reciprocal axes of the conventional cell."]}, "run_times": {"this_calculation": ["PBE single point, 26 runs (spin-polarised): from 5 s (5 atoms, 75 k-points) to 21 s (10 atoms, 144 k-points, light settings) on 4 vCPUs, summing to 4.4 min.", "PBE relaxation, 5 runs (5 atoms, spin-polarised): from 14 s (147 k-points, 2 steps) to 38 s (256 k-points, 6 steps) on 4 vCPUs, summing to 1.8 min.", "PBE relaxation (5 atoms, 800 k-points, spin-polarised, 5 steps): 52 s on 16 vCPUs (Intel Xeon).", "PBE single point with band energies, 4 runs (5 atoms, 288 k-points, spin-polarised): from 10 s (bands at 17 k-points) to 31 s (bands at 87 k-points) on 4 vCPUs (Intel Xeon), summing to 70 s.", "Together these used 43 vCPU-minutes."]}}